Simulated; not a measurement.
{"formula": "Cu2HgSnSeS3", "space_group": "Cm", "property": "band gap", "method": {"name": "HSE06, without phonons or spin–orbit coupling, but for the values that name the coupling", "program": "dft", "known_error": "In our tests on 80 compounds of Cu or Ag, HSE06 missed the measured gap by 0.35 eV on average, and was usually too narrow."}, "notes": ["The change that spin–orbit coupling makes to the gap is from HSE06 made self-consistent with it.", "The remaining notes are on the crystal's structure and ground state.", "r²SCAN puts Cu's and Ag's filled d levels too high, so such a compound's gap is typically 0.6 to 1.1 eV too narrow, and can close."], "values": {"band_gap_eV": 0.62, "gap_type": "direct", "valence_top_at": "Γ", "conduction_bottom_at": "Γ", "least_direct_gap_eV": 0.62, "band_gap_with_spin_orbit_eV": 0.61, "least_direct_gap_with_spin_orbit_eV": 0.61}, "structure": {"cell": {"a": 7.993, "b": 7.996, "c": 6.811, "beta": 125.59}, "sites": [["Cu", "4b", 0, 0.2354, 0], ["Hg", "2a", 0.4927, 0, 0.4815], ["Sn", "2a", 0.9855, 0, 0.4834], ["Se", "2a", 0.3779, 0, 0.7762], ["S", "2a", 0.8892, 0, 0.7654], ["S", "4b", 0.351, 0.2607, 0.2053]], "relaxed_in": "r²SCAN", "starting_structure": "a calculated one from the Open Quantum Materials Database"}, "ground_state": {"method": "r²SCAN", "program": "dft", "energy_above_hull_meV_per_atom": 26, "band_gap_eV": 0.0, "band_gap_with_spin_orbit_eV": 0.0, "magnetic_order": "none"}, "notes_on_the_results": {"notes": ["The structure was relaxed as a metal's, since r²SCAN leaves it no gap."]}, "run_times": {"this_property": ["HSE06 single point with band energies, 4 runs (8 atoms): from 32 s (60 k-points, bands at 3 k-points) to 38 s (80 k-points, bands at 5 k-points) on 16 vCPUs (AMD EPYC), summing to 2.4 min.", "HSE06 single point, 2 runs (8 atoms): 42 s (60 k-points) and 59 s (80 k-points) on 16 vCPUs.", "HSE06+SOC single point with band energies, 2 runs (8 atoms, 60 k-points): 3.7 min (bands at 1 k-point) and 4.6 min (bands at 5 k-points) on 16 vCPUs (AMD EPYC).", "Together these used 3.3 vCPU-hours."]}}